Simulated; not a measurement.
{"formula": "Y3Ni2Sn4", "space_group": "C2/m", "property": "electric field gradients and quadrupole couplings", "method": {"name": "r²SCAN", "program": "our DFT code", "known_error": "In our tests on 74 crystals, 83 quadrupole couplings of various elements lay typically 10% from the measured ones, and within 25% four times in five, though small ones can be far off."}, "notes": ["The gradients are for atoms at rest. Vzz is the tensor's principal value of largest size. A coupling is the size of eQVzz/h, for the isotope's tabulated quadrupole moment Q (Stone, IAEA, INDC(NDS)-0833, 2021). A site's number counts its element's sites in the structure's order.", "Spin–orbit coupling is left out, which can move the gradients at and beside Sn. In our tests it moved some heavy elements' by next to nothing, and Bi's in Bi₂Se₃ by over half.", "The gradient at Ni is less sure than the known error says. In our repeats of gradients over 0.3 × 10²¹ V/m² that passed our other checks, our DFT code's and VASP's sizes differed by over a quarter at 17 of 48 sites of Ni and 12 of 44 of Ir, against 4% of all others."], "caution": "Some of these results are doubtful; see the notes after them.", "structure": {"cell": {"a": 11.314, "b": 4.382, "c": 8.496, "beta": 105.03}, "sites": [["Y", "2a", 0, 0, 0], ["Y", "4i", 0.3715, 0, 0.3133], ["Ni", "4i", 0.2948, 0, 0.6072], ["Sn", "4i", 0.0877, 0, 0.3877], ["Sn", "4i", 0.2962, 0, 0.9128]], "relaxed_in": "r²SCAN", "starting_structure": "a calculated one from the Alexandria database"}, "values": {"sites": {"Y1": {"Vzz_1e21_V_per_m2": 1.29, "asymmetry": 0.17}, "Y2": {"Vzz_1e21_V_per_m2": 1.84, "asymmetry": 0.71}, "Ni": {"Vzz_1e21_V_per_m2": 1.01, "asymmetry": 0.61, "Vzz_axis": "towards a neighbouring Sn", "isotope": "61Ni", "quadrupole_coupling_size_MHz": 3.97, "highest_NQR_line_MHz": 2.11}, "Sn1": {"Vzz_1e21_V_per_m2": 16.2, "asymmetry": 0.12}, "Sn2": {"Vzz_1e21_V_per_m2": -19.0, "asymmetry": 0.35}}}, "ground_state": {"method": "r²SCAN", "program": "our DFT code", "energy_above_hull_meV_per_atom": 9, "magnetic_order": "none"}, "notes_on_the_results": {"notes": ["By Löwdin's projections, Ni's d orbitals hold 8.94 electrons, and dxy + dx²−y² − (dxz + dyz)/2 − dz² is 0.00, with z along the axis of Vzz. These counts move charge from anions to cations, so they compare only between sites with like neighbours, and to about 0.03 electron. A positive imbalance makes Vzz more positive, but uneven p orbitals, which aren't counted, often outweigh it.", "At Y1, Y2, Sn1 and Sn2, a coarser mesh of k-points may change the gradient by up to a quarter, or by 0.04 × 10²¹ V/m² where it is small."]}, "run_times": {"this_property": ["Our DFT code, r²SCAN single point with electric field gradients, 2 runs (9 atoms): 19 s (960 k-points) and 40 s (1,920 k-points) on 16 vCPUs (AMD EPYC).", "Our DFT code, r²SCAN single point (9 atoms, 480 k-points): 16 s on 16 vCPUs (AMD EPYC).", "Together these used 20 vCPU-minutes."]}}